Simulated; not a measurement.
{"formula": "Ba3Se2S", "space_group": "C2/c", "property": "phonon spectrum", "method": {"name": "harmonic phonons by finite displacements in r²SCAN+rVV10", "program": "The DFT code for the forces and phonopy 4.13 for the interpolation, with our own scripts for the force constants and sums", "known_error": "In our tests of r²SCAN on insulators without moments, the highest optical frequency at Γ, without any longitudinal shift, was typically 1.3% from the measured one (91 crystals) and the entropy at 298 K 1.2% (62), with nine in ten within about 6 and 4%, but one soft polar mode was 30% too low."}, "notes": ["The force constants are from frozen waves at 6 distinct wavevectors, on a superlattice that is at least 16 Å across.", "The LO–TO splitting is from Born charges and ε∞ found by perturbation theory with r²SCAN.", "The optical frequencies at Γ are without the shift of the longitudinal modes.", "The sums over the modes are given whether or not the crystal survives to each temperature, and leave out anharmonicity and thermal expansion.", "An instability between the calculated wavevectors could be missed, as could a weak one to a uniform strain.", "The Debye temperature is that of a Debye spectrum with the same mean frequency, and can lie far from the usual one, which rests on the sound waves.", "The dispersion's lines are in the reciprocal axes of the conventional cell, and run from Γ up to the wave that doubles the primitive cell. A point with * is interpolated, which is least sure for the lowest branches, and can make a real mode imaginary. At ζ = 0 the longitudinal modes have their shift for that direction.", "Wavevectors q are in the reciprocal axes of the conventional cell. After ≡ comes the shortest equivalent one.", "The remaining notes are on the crystal's structure and ground state.", "The gap in r²SCAN+rVV10 is typically 20 to 30% too narrow, by our tests."], "values": {"has_imaginary_modes": false, "highest_frequency_cm-1": 221, "optical_frequencies_at_gamma_cm-1": [67, 73, 74, 76, 77, 77, 79, 79, 80, 82, 99, 103, 104, 106, 107, 111, 111, 116, 118, 120, 124, 126, 127, 128, 129, 129, 131, 155, 160, 169, 175, 177, 189], "highest_longitudinal_frequency_at_gamma_cm-1": 221, "frequencies_at_zone_boundary_cm-1": {"q = (1, 0, 0) ≡ (0, 1, 0)": [44, 45, 56, 56, 58, 61, 73, 74, 76, 78, 80, 80, 84, 85, 94, 101, 104, 107, 112, 113, 117, 118, 125, 125, 126, 127, 128, 131, 132, 141, 157, 167, 181, 183, 185, 205], "q = (1/2, 1/2, 0)": [46, 48, 57, 59, 67, 67, 68, 73, 74, 78, 81, 83, 86, 91, 97, 100, 101, 103, 109, 114, 120, 120, 122, 123, 125, 125, 129, 129, 132, 150, 158, 168, 173, 174, 187, 209], "q = (1/2, 1/2, 1/2)": [51, 51, 56, 56, 57, 60, 62, 63, 68, 75, 75, 80, 93, 93, 98, 101, 104, 109, 112, 114, 117, 119, 125, 125, 127, 127, 128, 131, 132, 139, 156, 164, 178, 181, 188, 199], "q = (0, 0, 1/2)": [52, 52, 52, 52, 72, 72, 76, 76, 77, 77, 79, 79, 83, 83, 101, 101, 104, 104, 111, 111, 117, 117, 121, 121, 126, 126, 130, 130, 137, 137, 160, 160, 179, 179, 203, 203], "q = (1, 0, 1/2) ≡ (0, 1, 1/2)": [54, 54, 56, 56, 64, 64, 67, 67, 67, 67, 80, 80, 96, 96, 100, 100, 106, 106, 112, 112, 118, 118, 121, 121, 126, 126, 130, 130, 139, 139, 161, 161, 175, 175, 196, 196]}, "dispersion_cm-1": {"(ζ, 0, 0)": {"ζ = 0": [0, 0, 0, 67, 73, 74, 76, 77, 78, 79, 79, 81, 82, 99, 103, 104, 106, 109, 111, 115, 116, 118, 120, 126, 127, 127, 128, 129, 131, 148, 160, 162, 169, 175, 189, 218], "ζ = 1/2*": [52, 52, 54, 55, 64, 66, 67, 74, 75, 77, 79, 80, 82, 98, 98, 100, 104, 107, 111, 113, 117, 118, 118, 121, 125, 126, 129, 132, 133, 147, 159, 164, 172, 181, 187, 208], "ζ = 1": [44, 45, 56, 56, 58, 61, 73, 74, 76, 78, 80, 80, 84, 85, 94, 101, 104, 107, 112, 113, 117, 118, 125, 125, 126, 127, 128, 131, 132, 141, 157, 167, 181, 183, 185, 205]}, "(0, ζ, 0)": {"ζ = 0": [0, 0, 0, 67, 73, 74, 76, 77, 77, 79, 80, 80, 82, 99, 103, 106, 106, 107, 111, 111, 116, 118, 124, 126, 127, 127, 129, 129, 131, 143, 155, 169, 175, 177, 189, 212], "ζ = 1/2*": [22, 34, 45, 62, 64, 70, 72, 73, 77, 78, 79, 80, 81, 90, 94, 107, 109, 110, 111, 112, 118, 119, 125, 126, 126, 127, 128, 129, 131, 142, 156, 167, 177, 181, 186, 209], "ζ = 1": [44, 45, 56, 56, 58, 61, 73, 74, 76, 78, 80, 80, 84, 85, 94, 101, 104, 107, 112, 113, 117, 118, 125, 125, 126, 127, 128, 131, 132, 141, 157, 167, 181, 183, 185, 205]}, "(0, 0, ζ)": {"ζ = 0": [0, 0, 0, 67, 73, 74, 76, 77, 77, 79, 79, 82, 82, 99, 103, 104, 106, 108, 111, 116, 116, 118, 120, 126, 127, 127, 127, 129, 131, 139, 160, 169, 175, 176, 189, 212], "ζ = 1/4*": [28, 28, 40, 66, 67, 73, 75, 76, 77, 78, 80, 81, 82, 101, 102, 104, 104, 108, 110, 112, 116, 118, 119, 120, 125, 127, 129, 130, 134, 139, 158, 168, 174, 180, 194, 210], "ζ = 1/2": [52, 52, 52, 52, 72, 72, 76, 76, 77, 77, 79, 79, 83, 83, 101, 101, 104, 104, 111, 111, 117, 117, 121, 121, 126, 126, 130, 130, 137, 137, 160, 160, 179, 179, 203, 203]}}, "density_of_states": {"bin_width_cm-1": 20, "percent_of_modes": [0, 2, 8, 21, 11, 20, 20, 5, 6, 5, 2, 0]}, "mean_frequency_cm-1": 109, "mean_frequency_by_element_cm-1": {"Ba": 88, "Se": 112, "S": 168}, "debye_temperature_of_the_mean_frequency_K": 209, "widest_gap_cm-1": 0, "zero_point_energy_meV_per_atom": 20.3, "vibrational_free_energy_meV_per_atom": {"50 K": 19, "100 K": 13, "200 K": -15, "298 K": -54, "600 K": -220, "1000 K": -499}, "vibrational_entropy_J_per_K_mol_atoms": {"50 K": 6.8, "100 K": 18.3, "200 K": 33.6, "298 K": 43.2, "600 K": 60.4, "1000 K": 73.1}, "isochoric_heat_capacity_J_per_K_mol_atoms": {"50 K": 12.3, "100 K": 20.1, "200 K": 23.6, "298 K": 24.3, "600 K": 24.8, "1000 K": 24.9}, "isochoric_specific_heat_at_298_K_J_per_g_K": 0.242, "mean_on_site_force_constant_N_per_m": {"Ba": 70, "Se": 62, "S": 55}, "rms_displacement_along_one_axis_at_298_K_Å": {"Ba": 0.104, "Se": 0.107, "S": 0.11}, "rms_displacement_along_one_axis_at_0_K_Å": {"Ba": 0.04, "Se": 0.046, "S": 0.058}, "rms_displacement_by_axis_at_298_K_Å": {"Ba": {"a": 0.103, "b": 0.104, "c": 0.103}, "Se": {"a": 0.106, "b": 0.107, "c": 0.107}, "S": {"a": 0.109, "b": 0.111, "c": 0.109}}}, "structure": {"cell": {"a": 8.008, "b": 13.87, "c": 8.002, "beta": 109.45}, "sites": [["Ba", "4c", 0.25, 0.25, 0], ["Ba", "8f", 0.2422, 0.0808, 0.5011], ["Se", "4e", 0, 0.2512, 0.25], ["Se", "4e", 0, 0.5832, 0.25], ["S", "4e", 0, 0.916, 0.25]], "relaxed_in": "r²SCAN+rVV10", "starting_structure": "a calculated one from the Alexandria database"}, "ground_state": {"method": "r²SCAN+rVV10", "program": "dft", "energy_above_hull_meV_per_atom": 6, "magnetic_order": "none"}, "notes_on_the_results": {"notes": ["The zone's boundary is listed only where a wave doubles the cell. The softest mode there has 67% of its kinetic energy on Ba and 31% on Se.", "The spectrum has no gap wider than 6 cm⁻¹."]}, "run_times": {"this_property": ["r²SCAN+rVV10 single point (12 atoms, 4×4×4 k-mesh): 50 s on 4 vCPUs (Intel Xeon).", "r²SCAN+rVV10 single point, 94 runs: from 9 s (12 atoms, 4×4×4 k-mesh) to 79 s (24 atoms, 32 k-points) on 16 vCPUs, summing to 51 min.", "r²SCAN DFPT permittivity and Born charges with their ground state (12 atoms, 36 k-points, further k-points of its own for the field's response): 38 s on 16 vCPUs (Intel Xeon).", "phonopy, phonon spectrum and thermal properties from given force constants (12 atoms): 3 s on 4 vCPUs (AMD EPYC).", "phonopy, phonon density of states from given force constants (12 atoms): 2 s on 4 vCPUs (AMD EPYC).", "phonopy, phonon dispersion from given force constants (12 atoms): 2 s on 4 vCPUs (AMD EPYC).", "Together these used 14 vCPU-hours."]}}